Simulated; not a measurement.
{"series": "Core levels after adsorption of the compounds MCl4 on bare Cu(111)", "what_changes": "the central atom M", "about": "These values are gathered from the members' own records, and the series may have further members that aren't given here. A pair of members is compared in the methods that have both. The methods disagree on it if two put it in opposite orders, each by more than any stated margin, and it's otherwise too close to tell if one is within that margin. Signs are counted likewise. A percentage is null where the mean size is within the margin. Agreement between methods doesn't show that they're right.", "quantities": [{"quantity": "Cl 2p3/2 binding energy from the Fermi level, in eV", "methods_and_checks": ["Plane-wave PAW DFT in VASP 6.6.1, as the difference of total energies with and without a core hole, corrected on a surface for the hole's periodic images. Each functional takes the same structure, which r²SCAN+rVV10 in our DFT code relaxed, mostly from a learned potential's proposal. Each element's binding energies are tied to one measured line, so the functionals' agreement on their size shows little, and it's their changes between members that test them. The runs have a frozen core, and on our test molecules r²SCAN's 2p shifts of Al, Si, P and S were on average 6 to 7% larger than all-electron PySCF's, by up to 0.6 eV, and some metals' were off by as large a share or more. A small shift whose initial- and final-state parts nearly cancel can be off by a larger one. A member with unlike atoms of an element gives the sort that its note names. Unless the quantity names an element, that atom can be of another element from one member to the next, as the one that binds comes first. Outside metals each face has its own zero, its vacuum level, so a change of binding energy between faces includes that of their potentials, and spectra wouldn't show it as it stands. Members can differ in their site and coverage, and their own records have the known errors."], "members": [{"member": "CCl4", "note": "2p3/2 of Cl in CCl4, bonded to C, and to Cu of the surface; its sort is unchecked against measurements", "r²SCAN": 199.91, "RPBE": 199.87, "PBEsol": 199.91}, {"member": "ZrCl4", "note": "2p3/2 of Cl in ZrCl4, bonded to Zr, and to Cu of the surface; its sort is unchecked against measurements", "r²SCAN": 198.44, "RPBE": 198.46, "PBEsol": 198.46}, {"member": "HfCl4", "note": "2p3/2 of Cl in HfCl4, bonded to Hf, and to Cu of the surface; its sort is unchecked against measurements", "r²SCAN": 198.51, "RPBE": 198.54, "PBEsol": 198.53}], "agreement": {"margin": 0.1, "all methods": {"on_each_member's_sign": {"agree": 3, "disagree": 0}, "on_each_pair's_order": {"agree": 2, "disagree": 0, "too_close_to_tell": 1}}, "RPBE against r²SCAN": {"on_each_member's_sign": {"agree": 3, "disagree": 0}, "on_each_pair's_order": {"agree": 2, "disagree": 0, "too_close_to_tell": 1}, "mean_difference": 0.00333, "mean_absolute_difference_as_percent_of_the_mean_size": 0.0, "mean_absolute_difference_in_changes_between_members_as_percent_of_their_mean_size": 4.8}, "PBEsol against r²SCAN": {"on_each_member's_sign": {"agree": 3, "disagree": 0}, "on_each_pair's_order": {"agree": 2, "disagree": 0, "too_close_to_tell": 1}, "mean_difference": 0.0133, "mean_absolute_difference_as_percent_of_the_mean_size": 0.0, "mean_absolute_difference_in_changes_between_members_as_percent_of_their_mean_size": 1.4}}}, {"quantity": "shift of the named atom's line from the free molecule's, in eV", "methods_and_checks": ["Plane-wave PAW DFT in VASP 6.6.1, as the difference of total energies with and without a core hole, corrected on a surface for the hole's periodic images. Each functional takes the same structure, which r²SCAN+rVV10 in our DFT code relaxed, mostly from a learned potential's proposal. Each element's binding energies are tied to one measured line, so the functionals' agreement on their size shows little, and it's their changes between members that test them. The runs have a frozen core, and on our test molecules r²SCAN's 2p shifts of Al, Si, P and S were on average 6 to 7% larger than all-electron PySCF's, by up to 0.6 eV, and some metals' were off by as large a share or more. A small shift whose initial- and final-state parts nearly cancel can be off by a larger one. A member with unlike atoms of an element gives the sort that its note names. Unless the quantity names an element, that atom can be of another element from one member to the next, as the one that binds comes first. Outside metals each face has its own zero, its vacuum level, so a change of binding energy between faces includes that of their potentials, and spectra wouldn't show it as it stands. Members can differ in their site and coverage, and their own records have the known errors."], "members": [{"member": "CCl4", "note": "2p3/2 of Cl in CCl4, bonded to C, and to Cu of the surface; counted from free CCl4's Cl bonded to C; its sort is unchecked against measurements", "r²SCAN": -2.1, "RPBE": -2.28, "PBEsol": -2.02}, {"member": "ZrCl4", "note": "3d5/2 of Zr in ZrCl4, bonded to 4 Cl, and to 5 Cu of the surface; counted from free ZrCl4's Zr bonded to 4 Cl; its sort is unchecked against measurements", "r²SCAN": -3.91, "RPBE": -3.95, "PBEsol": -3.64}, {"member": "HfCl4", "note": "4f7/2 of Hf in HfCl4, bonded to 4 Cl, and to 4 Cu of the surface; counted from free HfCl4's Hf bonded to 4 Cl; its sort is unchecked against measurements", "r²SCAN": -3.43, "RPBE": -3.46, "PBEsol": -3.22}], "agreement": {"margin": 0.1, "all methods": {"on_each_member's_sign": {"agree": 3, "disagree": 0}, "on_each_pair's_order": {"agree": 3, "disagree": 0}}, "RPBE against r²SCAN": {"on_each_member's_sign": {"agree": 3, "disagree": 0}, "on_each_pair's_order": {"agree": 3, "disagree": 0}, "mean_difference": -0.0833, "mean_absolute_difference_as_percent_of_the_mean_size": 2.6, "mean_absolute_difference_in_changes_between_members_as_percent_of_their_mean_size": 8.3}, "PBEsol against r²SCAN": {"on_each_member's_sign": {"agree": 3, "disagree": 0}, "on_each_pair's_order": {"agree": 3, "disagree": 0}, "mean_difference": 0.187, "mean_absolute_difference_as_percent_of_the_mean_size": 5.9, "mean_absolute_difference_in_changes_between_members_as_percent_of_their_mean_size": 10.5}}}, {"quantity": "shift from the substrate's own line, of a surface atom that the species has changed, in eV", "methods_and_checks": ["Plane-wave PAW DFT in VASP 6.6.1, as the difference of total energies with and without a core hole, corrected on a surface for the hole's periodic images. Each functional takes the same structure, which r²SCAN+rVV10 in our DFT code relaxed, mostly from a learned potential's proposal. Each element's binding energies are tied to one measured line, so the functionals' agreement on their size shows little, and it's their changes between members that test them. The runs have a frozen core, and on our test molecules r²SCAN's 2p shifts of Al, Si, P and S were on average 6 to 7% larger than all-electron PySCF's, by up to 0.6 eV, and some metals' were off by as large a share or more. A small shift whose initial- and final-state parts nearly cancel can be off by a larger one. A member with unlike atoms of an element gives the sort that its note names. Unless the quantity names an element, that atom can be of another element from one member to the next, as the one that binds comes first. Outside metals each face has its own zero, its vacuum level, so a change of binding energy between faces includes that of their potentials, and spectra wouldn't show it as it stands. Members can differ in their site and coverage, and their own records have the known errors."], "members": [{"member": "CCl4", "note": "2p3/2 of surface Cu bonded to 9 Cu, and to Cl of the species; its sort is unchecked against measurements", "r²SCAN": -0.17, "RPBE": -0.18, "PBEsol": -0.19}, {"member": "ZrCl4", "note": "2p3/2 of surface Cu bonded to 9 Cu, and to Zr of the species; its sort is unchecked against measurements", "r²SCAN": 0.55, "RPBE": 0.52, "PBEsol": 0.51}, {"member": "HfCl4", "note": "2p3/2 of surface Cu bonded to 9 Cu, and to Cl and Hf of the species; its sort is unchecked against measurements", "r²SCAN": -0.18, "RPBE": -0.19, "PBEsol": -0.18}], "agreement": {"margin": 0.1, "all methods": {"on_each_member's_sign": {"agree": 3, "disagree": 0}, "on_each_pair's_order": {"agree": 2, "disagree": 0, "too_close_to_tell": 1}}, "RPBE against r²SCAN": {"on_each_member's_sign": {"agree": 3, "disagree": 0}, "on_each_pair's_order": {"agree": 2, "disagree": 0, "too_close_to_tell": 1}, "mean_difference": -0.0167, "mean_absolute_difference_as_percent_of_the_mean_size": 5.6, "mean_absolute_difference_in_changes_between_members_as_percent_of_their_mean_size": 2.7}, "PBEsol against r²SCAN": {"on_each_member's_sign": {"agree": 3, "disagree": 0}, "on_each_pair's_order": {"agree": 2, "disagree": 0, "too_close_to_tell": 1}, "mean_difference": -0.02, "mean_absolute_difference_as_percent_of_the_mean_size": 6.7, "mean_absolute_difference_in_changes_between_members_as_percent_of_their_mean_size": 5.5}}}]}